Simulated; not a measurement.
{"title": "H* + H* → H₂(g), at the two atoms of one dimer (Si–H and Si–H) on H-covered Si(001)-2×1, strained by −1.5% in its plane", "sort": "recombinative desorption", "process": "epitaxy on Si from the vapour, or its doping, pretreatment or contamination", "equation": "H* + H* → H₂(g)", "surface": "H-covered Si(001)-2×1, strained by −1.5% in its plane: rows of dimers, eight to a cell. Each dangling bond bears H. The site is the two atoms of one dimer (Si and Si), which each bear H. In the equation, * marks a group on the surface.", "series": [{"series": "recombinative desorption, as the strain changes (reaction: H* + H* → H₂(g); crystal: Si; face: (001)-2×1; cover of the other sites: H; at the two atoms of one dimer (Si–H and Si–H))", "what_changes": "the strain", "here": "strained by −1.5% in its plane"}, {"series": "recombinative desorption, as the cover of the other sites changes (reaction: H* + H* → H₂(g); crystal: Si; face: (001)-2×1; strain: strained by −1.5% in its plane; at the two atoms of one dimer (Si–H and Si–H))", "what_changes": "the cover of the other sites", "here": "H"}, {"series": "recombinative desorption, as the reaction changes (crystal: Si; face: (001)-2×1; cover of the other sites: H; site: the two atoms of one dimer; strain: strained by −1.5% in its plane)", "what_changes": "the reaction", "here": "H* + H* → H₂(g), at the two atoms of one dimer (Si–H and Si–H)"}, {"series": "recombinative desorption, as the crystal changes (reaction: H* + H* → H₂(g); face: (001)-2×1; cover of the other sites: H; site: the two atoms of one dimer; strain: strained by −1.5% in its plane)", "what_changes": "the crystal", "here": "Si, at the two atoms of one dimer (Si–H and Si–H)"}, {"series": "recombinative desorption, as the site changes (reaction: H* + H* → H₂(g); crystal: Si; face: (001)-2×1; cover of the other sites: H; strain: strained by −1.5% in its plane)", "what_changes": "the site", "here": "at the two atoms of one dimer (Si–H and Si–H)"}], "method": {"slab": "The slab has 7 atomic layers, and was built, before its strain, at the bulk's r²SCAN+rVV10 lattice constants. Its lowest two layers are held, as is the underside's ending of H. The top's reconstruction and cover were chosen, and weren't tested against others. For this record DFT relaxed all but the 64 held atoms of the slab's 160 (Si₁₁₂H₄₈), in a periodic cell of 15.14 by 15.14 Å at 90° (2.29 nm²) that is 25 Å high.", "dft": "Plane-wave PAW DFT in our DFT code, with a cutoff of 510 eV (around which the plane waves fade out), the single k-point (0.25, 0.25), Gaussian smearing of 0.02 eV and a dipole correction. Each gas is one molecule in a box, at the same cutoff. Structures were converged on r²SCAN+rVV10's own forces, to 0.03 eV/Å unless a doubt says otherwise, by our optimiser, in which a learned potential only chooses the next point. Each energy is then a single point with a search for lower electronic states, magnetic ones included. The values in HSE06-D3(BJ), rev-vdW-DF2, RPBE and ωB97M-V are such single points on r²SCAN+rVV10's structures, and not those methods' own minima or saddles. RPBE has no dispersion term, so can put a state that dispersion binds, as it does a large adsorbed molecule, far too high.", "search": "Paths were searched with the potential PET-MAD (PET-MAD-S 1.6, learned from r²SCAN without spin), with D3(BJ) added. From 3 choices of reacting atoms it relaxed 96 poses with the bonds half made, tried to climb from 3 of them to saddles, and drove the bonds from 10 other starts, and found 13 paths, repeats included. 2 of the lowest paths were then tried in DFT. The record gives one that runs downhill from the gas if there is one, and otherwise the lowest, preferring those without side reactions. Each saddle has a negative curvature in DFT, and was followed down on both sides. A lower path, or another reaction altogether, may exist.", "clusters": "A value “on a cluster” is the slab's in ωB97M-V, plus the named method's less ωB97M-V's on H14Si9, which is cut from each structure around the reacting atoms, with H on its 12 cut bonds. A gas is its own cluster. Those runs are our DFT code's, all-electron and scalar-relativistic, with the functionals in x2c-TZVPPall with added diffuse functions, and with no counterpoise correction. CCSD(T) is on restricted Hartree–Fock orbitals, with a frozen core and frozen natural orbitals, in x2c-TZVPPall, and MP2 adds the step to x2c-QZVPPall with diffuse functions, without extrapolating. Whatever the cluster leaves out, such as most of a molecule's binding by dispersion, stays the hybrid's. As a test of the cut, the change from r²SCAN+rVV10 to ωB97M-V in the barrier differs by 0.03 eV between cluster and slab, or 1% of that value.", "zero_point_terms": "They are harmonic, from the vibrations of 8 atoms at and around the reacting bonds, with all the others held. Each is for r²SCAN+rVV10's own states, and needn't suit a method whose value is between others."}, "known_errors": ["This sort of step missed our check against measurements. Against 6 measured barriers to the desorption of H₂ from Si, Ge and diamond, and of HCl and HBr from Ge, with zero-point terms added and the lowest of our mechanisms for each, r²SCAN+rVV10 was off by 0.33 eV on average (15% of their mean size), and too high in 4. On the same structures the error was 0.34 eV (15%) in HSE06-D3(BJ), 0.43 eV (19%) in rev-vdW-DF2, 0.49 eV (21%) in RPBE. Of 8 differences over 0.3 eV between those cases, r²SCAN+rVV10 had the right sign in 8, and was off by 0.63 eV (39%) on average. Most of the references rest on desorption peaks with an assumed prefactor, and are uncertain by about 15%. The largest misses, on diamond, are each for one mechanism. ", "In 94 random steps of this kind, a second search with two to four times the tries found a path more than 0.1 eV lower, or one with no barrier, in 6, where barriers averaged 1.0 eV. Six slower ones hadn't ended, and neither search can find a mechanism that wasn't among its routes.", "On our structures, mostly of non-metals, VASP's single points repeated 133 of r²SCAN+rVV10's barriers to 0.008 eV on average (1% of their mean size), and 159 reaction energies to 0.012 eV (1%). A finer k-mesh moved such values by under 0.01 eV on average (under 1%), and by 0.17 eV at most.", "Energies are electronic ones, extrapolated to no smearing, with no zero-point, thermal or entropy terms and no spin–orbit coupling. They hold for this slab and coverage, and the slab's size wasn't varied for this case."], "reacting_bonds": {"site_and_mechanism": "the two groups join and leave", "bonds_to_form": ["H159–H160"], "bonds_to_break": ["Si11–H159", "Si12–H160"], "pairs_that_the_search_drew_together": ["Si11–H160"]}, "outcome": "One saddle was found on the path.", "values": [{"quantity": "barrier", "definition": "The energy of the saddle less that of the surface before the step.", "eV": {"r²SCAN+rVV10": 2.69, "CCSD(T) on a cluster": 2.94, "HSE06-D3(BJ)": 2.65, "rev-vdW-DF2": 2.52, "RPBE": 2.54, "ωB97M-V": 2.92}, "agreement": "The slab's 4 methods with dispersion span 0.40 eV, or 15% of r²SCAN+rVV10's value.", "zero_point_term_to_add_eV": {"r²SCAN+rVV10": -0.1}}, {"quantity": "reverse barrier", "definition": "The energy of the saddle less that of the path's end.", "eV": {"r²SCAN+rVV10": 0.52, "CCSD(T) on a cluster": 0.72, "HSE06-D3(BJ)": 0.53, "rev-vdW-DF2": 0.63, "RPBE": 0.7, "ωB97M-V": 0.65}, "agreement": "The slab's 4 methods with dispersion span 0.13 eV, or 25% of r²SCAN+rVV10's value.", "zero_point_term_to_add_eV": {"r²SCAN+rVV10": 0.02}}, {"quantity": "reaction energy", "definition": "The energy of the products apart less that of the surface before the step. It's negative where the step releases energy. The surface after is the lowest of 3 relaxed forms.", "eV": {"r²SCAN+rVV10": 2.22, "CCSD(T) on a cluster": 2.28, "HSE06-D3(BJ)": 2.2, "rev-vdW-DF2": 1.96, "RPBE": 1.83, "ωB97M-V": 2.37}, "agreement": "The slab's 4 methods with dispersion agree on the sign, and span 0.41 eV, or 18% of r²SCAN+rVV10's value. RPBE, without dispersion, has the same sign as r²SCAN+rVV10.", "zero_point_term_to_add_eV": {"r²SCAN+rVV10": -0.16}}, {"quantity": "reaction energy before anything leaves", "definition": "The energy of the path's end less that of the surface before the step.", "eV": {"r²SCAN+rVV10": 2.17, "CCSD(T) on a cluster": 2.22, "HSE06-D3(BJ)": 2.12, "rev-vdW-DF2": 1.89, "RPBE": 1.84, "ωB97M-V": 2.28}, "agreement": "The slab's 4 methods with dispersion agree on the sign, and span 0.39 eV, or 18% of r²SCAN+rVV10's value. RPBE, without dispersion, has the same sign as r²SCAN+rVV10.", "zero_point_term_to_add_eV": {"r²SCAN+rVV10": -0.11}}, {"quantity": "desorption energy of what leaves", "definition": "The energy of the products apart less that of the path's end. It includes the surface's relaxation afterwards, and no barrier to it was searched for.", "eV": {"r²SCAN+rVV10": 0.05, "CCSD(T) on a cluster": 0.06, "HSE06-D3(BJ)": 0.09, "rev-vdW-DF2": 0.07, "RPBE": -0.01, "ωB97M-V": 0.09}, "agreement": "The slab's 4 methods with dispersion agree on the sign, and span 0.04 eV.", "zero_point_term_to_add_eV": {"r²SCAN+rVV10": -0.05}}], "rate_constants": {"about": "log₁₀ of rates in s⁻¹ over one saddle at one site, by harmonic transition-state theory. Each takes its method's energies, and r²SCAN+rVV10's quantum vibrations of the atoms that the zero-point terms cover, with those under 50 cm⁻¹ raised to that. The spread is that of the methods with dispersion. It isn't the whole error, since tunnelling, other paths, anharmonic motion and the other atoms' entropy are left out. None is given where a barrier is too low for the theory, or from a molecule that the method binds by under 3kT. They haven't been checked against measurements, and aren't rates of growth or etching.", "tables": [{"of": "From the surface before the step over the saddle.", "rates": [{"celsius": 400, "log10_per_second": {"r²SCAN+rVV10": -6.2, "CCSD(T) on a cluster": -8.1, "HSE06-D3(BJ)": -6.0, "rev-vdW-DF2": -5.0, "RPBE": -5.1, "ωB97M-V": -8.0}, "spread_in_decades": 3.1}, {"celsius": 600, "log10_per_second": {"r²SCAN+rVV10": -1.7, "CCSD(T) on a cluster": -3.2, "HSE06-D3(BJ)": -1.5, "rev-vdW-DF2": -0.8, "RPBE": -0.8, "ωB97M-V": -3.1}, "spread_in_decades": 2.4}, {"celsius": 800, "log10_per_second": {"r²SCAN+rVV10": 1.1, "CCSD(T) on a cluster": -0.1, "HSE06-D3(BJ)": 1.3, "rev-vdW-DF2": 1.9, "RPBE": 1.8, "ωB97M-V": 0.0}, "spread_in_decades": 2.0}, {"celsius": 1000, "log10_per_second": {"r²SCAN+rVV10": 3.1, "CCSD(T) on a cluster": 2.1, "HSE06-D3(BJ)": 3.2, "rev-vdW-DF2": 3.7, "RPBE": 3.7, "ωB97M-V": 2.1}, "spread_in_decades": 1.6}]}]}, "notes": ["HSE06-D3(BJ)'s values are less sure, since the program warned of the path's end and the surface after the step (dispersion reference change)."], "states": {"about": "All of these are r²SCAN+rVV10's, unless a key names another method. An atom's number is its place in the cell, and a bonded neighbour is any atom within about 1.3 times the sum of the covalent radii, which at a saddle can be a mere contact. Energies count from the surface before the step, with any arriving gas far away. An imaginary wavenumber is from DFT's curvature along a direction that the optimiser's model gave, so its size is a lower limit. Stiff vibrations are the harmonic ones above 1300 cm⁻¹, of the atoms around the reacting bonds alone. Bader's charges are left out where their basins were doubtful, and on a slab with covalent bonds between like atoms, where their signs can mislead. Löwdin's are on another scale, and are too positive by the electrons that their orbitals miss, as their mean shows. A slab's gap and edges are those of the whole thin slab at its k-points, surface states and underside included, so they aren't the material's own. Those points omit Γ, so they can overstate even the slab's gap, and serve only to compare states. Where a molecule has no bound empty level, its LUMO is a state of its box. The dipole is the whole cell's, and is positive where its positive end is on top.", "in_order": [{"state": "the surface before the step", "is": "a minimum", "energy_eV": 0.0, "lengths_Å": {"H159–H160": 3.52, "Si11–H159": 1.49, "Si12–H160": 1.49, "Si11–H160": 3.27}, "stiff_vibrations_per_cm": [2156, 2163], "bonded_neighbours_Å": {"Si11": "H159 1.49, Si23 2.34, Si27 2.34, Si12 2.40", "Si12": "H160 1.49, Si24 2.34, Si28 2.34, Si11 2.40", "H159": "Si11 1.49", "H160": "Si12 1.49"}, "loewdin_charges_e": {"Si11": 0.15, "Si12": 0.15, "H159": -0.04, "H160": -0.04, "mean of all atoms": 0.04}, "gap_eV": {"r²SCAN+rVV10": 1.93, "HSE06-D3(BJ)": 2.41}, "band_edges_from_the_vacuum_eV": {"r²SCAN+rVV10": {"highest_filled": -5.28, "lowest_empty": -3.35}, "HSE06-D3(BJ)": {"highest_filled": -5.54, "lowest_empty": -3.13}}, "dipole_e_Å": 0.24}, {"state": "the path's start", "is": "a minimum", "energy_eV": 0.0, "lengths_Å": {"H159–H160": 3.51, "Si11–H159": 1.49, "Si12–H160": 1.49, "Si11–H160": 3.27}}, {"state": "the saddle", "is": "a saddle", "energy_eV": 2.69, "lengths_Å": {"H159–H160": 0.97, "Si11–H159": 1.68, "Si12–H160": 2.11, "Si11–H160": 1.71}, "angles_deg": {"Si11–H159–H160": 75, "Si12–H160–H159": 149}, "imaginary_wavenumber_per_cm": 880, "stiff_vibrations_per_cm": [1477, 1841], "bonded_neighbours_Å": {"Si11": "H159 1.68, H160 1.71, Si23 2.32, Si27 2.32, Si12 2.42", "Si12": "Si24 2.37, Si28 2.37, Si11 2.42", "H159": "H160 0.97, Si11 1.68", "H160": "H159 0.97, Si11 1.71"}, "loewdin_charges_e": {"Si11": 0.26, "Si12": -0.22, "H159": 0.05, "H160": 0.15, "mean of all atoms": 0.04}, "gap_eV": {"r²SCAN+rVV10": 1.77, "HSE06-D3(BJ)": 2.19}, "dipole_e_Å": 0.26}, {"state": "the path's end", "is": "a minimum", "energy_eV": 2.17, "lengths_Å": {"H159–H160": 0.74, "Si11–H159": 3.26, "Si12–H160": 4.13, "Si11–H160": 3.14}, "stiff_vibrations_per_cm": [4382], "bonded_neighbours_Å": {"Si11": "Si12 2.31, Si23 2.31, Si27 2.31", "Si12": "Si11 2.31, Si24 2.38, Si28 2.38", "H159": "H160 0.74", "H160": "H159 0.74"}, "loewdin_charges_e": {"Si11": 0.25, "Si12": -0.15, "H159": 0.04, "H160": 0.04, "mean of all atoms": 0.04}, "gap_eV": {"r²SCAN+rVV10": 1.3, "HSE06-D3(BJ)": 1.71}, "dipole_e_Å": 0.18}, {"state": "the surface after the step", "is": "a minimum", "bonded_neighbours_Å": {"Si11": "Si12 2.31, Si23 2.31, Si27 2.31", "Si12": "Si11 2.31, Si28 2.37, Si24 2.37"}, "loewdin_charges_e": {"Si11": 0.24, "Si12": -0.14, "mean of all atoms": 0.04}, "gap_eV": {"r²SCAN+rVV10": 1.24, "HSE06-D3(BJ)": 1.65}, "band_edges_from_the_vacuum_eV": {"r²SCAN+rVV10": {"highest_filled": -5.2, "lowest_empty": -3.96}, "HSE06-D3(BJ)": {"highest_filled": -5.4, "lowest_empty": -3.75}}, "dipole_e_Å": 0.16}, {"state": "the leaving gas", "is": "a molecule of H₂", "lengths_Å": {"H159–H160": 0.74}, "stiff_vibrations_per_cm": [4428], "bonded_neighbours_Å": {"H159": "H160 0.74", "H160": "H159 0.74"}, "loewdin_charges_e": {"H159": 0.04, "H160": 0.04, "mean of all atoms": 0.04}, "homo_lumo_gap_eV": {"r²SCAN+rVV10": 10.91, "HSE06-D3(BJ)": 11.49}}]}, "structures": {"about": "Positions in Å of the reacting groups and the atoms that hold them, with the vacuum along +z. The slab is periodic in its plane, so two bonded atoms may be printed a cell apart. The minima and saddles are r²SCAN+rVV10's.", "the path's start": "Si11 8.26 7.57 15.09; Si12 10.67 7.57 15.09; Si23 7.67 5.68 13.85; Si24 11.26 5.68 13.85; Si27 7.67 9.47 13.85; Si28 11.26 9.47 13.85; H159 7.71 7.57 16.48; H160 11.22 7.57 16.48", "the saddle": "Si11 8.48 7.57 14.76; Si12 10.83 7.57 15.33; Si23 7.67 5.61 13.82; Si24 11.25 5.74 13.89; Si27 7.67 9.54 13.82; Si28 11.25 9.41 13.89; H159 8.04 7.57 16.38; H160 9.01 7.57 16.39", "the path's end": "Si11 8.66 7.57 14.64; Si12 10.86 7.57 15.35; Si23 7.67 5.64 13.84; Si24 11.25 5.74 13.89; Si27 7.67 9.51 13.84; Si28 11.25 9.40 13.89; H159 6.62 7.53 17.18; H160 7.31 7.53 17.47"}, "run_times": ["relaxations with the learned potential PET-MAD and D3(BJ) (160 atoms): 22 s on 8 vCPUs (AMD EPYC).", "search for the step's paths with the learned potential PET-MAD and D3(BJ) (160 atoms): 1,594 s on 16 vCPUs (AMD EPYC).", "r²SCAN+rVV10 relaxation in our DFT code, with the learned potential PET-MAD choosing the steps, 4 runs (158 to 160 atoms): 68 to 94 s each on 16 vCPUs (AMD EPYC).", "r²SCAN+rVV10 single point in our DFT code, with a search for lower electronic states, 8 runs (158 to 160 atoms): 151 to 385 s each on 16 vCPUs (AMD EPYC).", "r²SCAN+rVV10 search for saddles and their ends in our DFT code, with the learned potential PET-MAD choosing the steps (160 atoms): 1,558 s on 16 vCPUs (AMD EPYC).", "r²SCAN+rVV10 relaxation of a molecule in our DFT code, with the learned potential PET-MAD choosing the steps (2 atoms): 13 s on 8 vCPUs (Intel Xeon).", "r²SCAN+rVV10 single point of a molecule in our DFT code, with a search for lower electronic states (2 atoms): 32 s on 8 vCPUs (Intel Xeon).", "rev-vdW-DF2 single point of a molecule in our DFT code, with a search for lower electronic states (2 atoms): 42 s on 8 vCPUs (Intel Xeon).", "RPBE single point of a molecule in our DFT code, with a search for lower electronic states (2 atoms): 9 s on 8 vCPUs (Intel Xeon).", "HSE06-D3(BJ) single point of a molecule in our DFT code, with a search for lower electronic states (2 atoms): 36 s on 8 vCPUs (Intel Xeon).", "ωB97M-V single point of a molecule in our DFT code, with a search for lower electronic states (2 atoms): 47 s on 8 vCPUs (Intel Xeon).", "rev-vdW-DF2 single point in our DFT code, with a search for lower electronic states (160 atoms): 84 s on 16 vCPUs (AMD EPYC).", "RPBE single point in our DFT code, with a search for lower electronic states (160 atoms): 69 s on 16 vCPUs (AMD EPYC).", "HSE06-D3(BJ) single point in our DFT code, with a search for lower electronic states (160 atoms): 18 s on one H200.", "ωB97M-V single point in our DFT code, with a search for lower electronic states (160 atoms): 59 s on one H200.", "rev-vdW-DF2 single points on 3 structures in our DFT code, with a search for lower electronic states (160 atoms): 307 s on 16 vCPUs (AMD EPYC).", "RPBE single points on 3 structures in our DFT code, with a search for lower electronic states (160 atoms): 244 s on 16 vCPUs (AMD EPYC).", "HSE06-D3(BJ) single points on 3 structures in our DFT code, with a search for lower electronic states (160 atoms): 52 s on one H200.", "ωB97M-V single points on 3 structures in our DFT code, with a search for lower electronic states (160 atoms): 178 s on one H200.", "r²SCAN+rVV10 force constants by finite differences in our DFT code, 4 runs (158 to 160 atoms): 504 to 1,242 s each on 16 vCPUs (AMD EPYC, Intel Xeon).", "r²SCAN+rVV10 force constants by finite differences in our DFT code (2 atoms): 26 s on 8 vCPUs (Intel Xeon).", "single points of a molecule or a capped cluster in HSE06-D3(BJ), ωB97M-V, r²SCAN+rVV10, in a triple-zeta basis, in our DFT code, 5 runs (2 to 23 atoms): 7 to 162 s each on 8 vCPUs (AMD EPYC, Intel Xeon).", "CCSD(T) of a molecule or a capped cluster in a triple-zeta basis, with MP2 in a quadruple-zeta one, in our DFT code, 4 runs (21 to 23 atoms): 104 to 137 s each on 32 vCPUs (AMD EPYC, Intel Xeon).", "CCSD(T) of a molecule or a capped cluster in a triple-zeta basis, with MP2 in a quadruple-zeta one, in our DFT code (2 atoms): 6 s on 8 vCPUs (AMD EPYC)."]}